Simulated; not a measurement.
{"formula": "Cs2Pb2TeS2", "space_group": "C2/m", "property": "refractive index and optical absorption", "method": {"name": "r²SCAN+rVV10 by independent particles, moved to HSE06's gap, without excitons, local fields, phonons or spin–orbit coupling", "program": "dft", "known_error": "In our tests on 54 crystals with direct gaps over 1.2 eV, it missed the refractive index measured below the gap by 3% on average, while Abbe numbers were about a quarter too high, and absorption near the edge was often only half the measured."}, "notes": ["If p, d or f levels of Pb and Te form a band edge, spin–orbit coupling mixes them, which can brighten a weak or forbidden transition, though not one that parity forbids, and can shrink the spread between polarisations.", "The onsets share the error of HSE06's gap. In our tests on 56 compounds of Tl, Pb or Bi, HSE06 without spin–orbit coupling missed the measured gap by 0.5 eV on average, and was usually too wide.", "Coordinates of k are in the reciprocal axes of the conventional cell.", "The remaining notes are on the crystal's structure and ground state.", "Without spin–orbit coupling, the gap in r²SCAN+rVV10 of a compound of Pb, Bi or Po can be far wider than the real one, as it is in PbTe and Bi₂Te₃.", "With spin–orbit coupling a gap in r²SCAN+rVV10 is usually too narrow, so it needn't be nearer the real one than the gap without."], "caution": "Some of these results are doubtful; see the notes after them.", "values": {"refractive_index_at_long_wavelengths": 2.46, "electronic_permittivity": 6.11, "refractive_index_at_589_nm": 3.11, "refractive_index_at_589_nm_by_polarisation": {"at 29° from a": 2.46, "along b": 2.6, "at 59° from c": 4.28}, "birefringence_at_long_wavelengths": 0.626, "birefringence_at_589_nm": 1.818, "abbe_number": null, "onset_of_direct_absorption_at_1_per_μm_eV": 1.96, "onset_above_band_gap_eV": 0.42, "onset_of_direct_absorption_at_10_per_μm_eV": 2.16, "direct_absorption_at_589_nm_per_μm": 7.4, "efficiency_of_an_ideal_solar_cell_0.5_μm_thick_by_direct_absorption_percent": 18.0}, "structure": {"cell": {"a": 15.12, "b": 4.694, "c": 9.334, "beta": 119.41}, "sites": [["Cs", "4i", 0.4545, 0, 0.2667], ["Pb", "4i", 0.2149, 0, 0.3114], ["Te", "2a", 0, 0, 0], ["S", "4i", 0.1529, 0, 0.5312]], "relaxed_in": "r²SCAN+rVV10", "starting_structure": "a calculated one from the Alexandria database"}, "ground_state": {"method": "r²SCAN+rVV10", "program": "dft", "energy_above_hull_meV_per_atom": 96, "magnetic_order": "none"}, "notes_on_the_results": {"notes": ["Every transition is moved up by 0.36 eV, which makes the least direct gap 1.77 eV, as in HSE06. The band gap in HSE06 is 1.54 eV, and without phonons nothing is absorbed between the two.", "The transition across r²SCAN+rVV10's least direct gap, at the zone-boundary point k = (1, 0, 0), is weak: its Kane energy 2|p|²/m is 0.02 eV, as a mean over polarisations. The first transition at that point whose mean Kane energy is 1 eV or more lies 0.18 eV higher.", "Some polarisation reaches 1 per μm at 1.93 eV, and at 2.18 eV all of them do, a spread of 0.25 eV. The first polarisation lies at 55° from c and the last at 26° from a, 90° apart.", "Up to 9 eV, the mean ε₂, smoothed by 0.1 eV, has peaks of 6.0 at 3.3 eV, 6.1 at 4.0 eV and 8.5 at 5.5 eV.", "Light of 589 nm lies above the direct gap, so the index there is the real part of a complex one, which we haven't tested and which can change fast with the wavelength. The mean index doesn't rise from 656 nm to 486, where it is 2.89 and 2.82, so it has no Abbe number.", "The mean indices, the absorption, its onsets and the efficiency are from n and k averaged over the three principal polarisations, whose permittivities are the eigenvalues of the complex tensor. The electronic permittivity is the mean of those eigenvalues in the static limit, and so needn't be the mean index squared. At 589 nm the three polarisations have indices of 2.46, 2.60 and 4.27, and coefficients 4πk/λ of 0.34, 1.0 and 21 per μm. The onsets that are given for single polarisations are for linear ones, which needn't be these. Where the polarisations differ much, a real film or powder can be far from their mean, depending on its grains' size and orientation.", "Sunlight (AM1.5G) offers 27.7 mA/cm² above the band gap of 1.54 eV, of which a film 500 nm thick on a mirror, with no reflection at its front, absorbs 15.9 by direct transitions. With only the radiative loss of a perfect absorber with that gap, a film's efficiency would be 18.0%.", "Spin–orbit coupling, which is left out, narrows the least direct gap by 0.42 eV, and may move the onsets by as much. The absorption at 589 nm could then be much stronger. A solar cell's efficiency could be far from this one."]}, "run_times": {"this_property": ["HSE06 single point with band energies (7 atoms, 54 k-points, bands at 7 k-points): 39 s on 16 vCPUs (Intel Xeon).", "r²SCAN+rVV10 single point with independent-particle optics (7 atoms, 60 k-points, 15-point k-mesh for the optics, 86 bands, k·p interpolation between the k-points): 58 s on 4 vCPUs (Intel Xeon).", "r²SCAN+rVV10 single point with independent-particle optics (7 atoms, 60 k-points, 1 k-point for the optics, 14 empty bands): 37 s on 4 vCPUs (Intel Xeon).", "Together these used 17 vCPU-minutes."]}}